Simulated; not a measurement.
{"formula": "Cs4PbNp3O12", "space_group": "Im-3m", "property": "orbital make-up of the electronic states", "method": {"name": "r²SCAN+U (U = 1 eV on Np), with Löwdin's projections of the states", "program": "dft", "known_error": "We haven't tested it with a U on an f shell, and without a U another choice of orbitals often changes a share by 10 to 60% of itself, and typically moves a centre by 0.1 eV, or by 0.3 for an early metal's d and 0.7 for a metal's p."}, "notes": ["The DFT code projects the states on free atoms' orbitals, made orthogonal by Löwdin's method, and our own script averages over energy, so counts and shares are approximate.", "A shell's centre is the mean energy of the middle 80% of its filled states, over all its element's atoms, and its marks are the means around their 10% and 90% points. Its count includes its share of the bonds, so a formally empty shell has one too.", "What a shell has below the lowest energy that is counted, as in the 2s bands of N, O and F, is left out, so its count can be short.", "Energies are from the valence-band top, and states are counted down to −12 eV, or −17 for Cs 5p and Pb 6s. A shell may have gaps between its marks, so its centre is a mean and needn't be a level. Weight in a distant band can pull a mark far out, and the centre too.", "The U lowers the filled states of the shell that it acts on and raises the empty ones, so these figures depend on its size.", "In reality the 5f states of Np are much changed by spin–orbit coupling and by correlation, which are left out, so their figures are only a rough guide.", "The shares of the highest filled and the lowest empty state are means over any states that are degenerate with them. Those within 0.3 eV can differ, since a flatter band nearby can outweigh that state.", "The rest of the states lies in shells that aren't named, such as most elements' outer s, or in no orbital, as between the atoms. Most metals' empty p shells aren't projected on, so their neighbours' counts and shares take in part of that weight.", "The empty d shell of Cs isn't projected on, so the other atoms' shares take in part of that weight.", "The d shell of Np is wide enough to take in part of the neighbours' states, so its weight in the filled states can be too high.", "These states are calculated without spin–orbit coupling, which would split Cs 5p and Pb 6p.", "The remaining notes are on the crystal's structure and ground state.", "The ground state's moments on neptunium are the spins alone, without the orbital moments that spin–orbit coupling brings. The real moments on neptunium, and their order, may be quite different, or they may vanish.", "With spin–orbit coupling a gap in r²SCAN+U is usually too narrow, so it needn't be nearer the real one than the gap without.", "r²SCAN+U can choose the wrong magnetic order, or give one to a crystal that really has none."], "caution": "The crystal's structure or ground state is in some doubt; see the notes after the results.", "values": {"filled_shells": {"Cs 5p": {"electrons_per_atom": 5.9, "centre_eV": -6.2, "lower_mark_eV": -6.6, "upper_mark_eV": -4.1}, "Pb 6s": {"electrons_per_atom": 1.8, "centre_eV": -5.85, "lower_mark_eV": -7.9, "upper_mark_eV": -0.8}, "Pb 6p": {"electrons_per_atom": 0.9, "centre_eV": -3.55, "lower_mark_eV": -6.4, "upper_mark_eV": -1.3}, "Np 6d": {"electrons_per_atom": 1.7, "centre_eV": -3.0, "lower_mark_eV": -6.0, "upper_mark_eV": -1.5}, "Np 5f": {"electrons_per_atom": 3.6, "centre_eV": -1.35, "lower_mark_eV": -2.6, "upper_mark_eV": -0.3}, "O 2p": {"electrons_per_atom": 4.6, "centre_eV": -1.86, "lower_mark_eV": -3.7, "upper_mark_eV": -0.3}}, "shares_within_0.3_eV_of_the_valence_band_top_percent": {"O 2p": 85, "Np 5f": 7, "Pb 6s": 1, "Np 6d": 1, "the rest": 6}, "shares_within_0.3_eV_of_the_conduction_band_bottom_percent": {"Np 5f": 88, "O 2p": 8, "Np 6d": 1, "the rest": 2}, "shares_of_the_highest_filled_state_percent": {"O 2p": 84, "Np 5f": 7, "the rest": 9}, "shares_of_the_lowest_empty_state_percent": {"Np 5f": 95, "O 2p": 3, "the rest": 2}}, "structure": {"cell": {"a": 8.865}, "sites": [["Cs", "8c", 0.25, 0.25, 0.25], ["Pb", "2a", 0, 0, 0], ["Np", "6b", 0, 0.5, 0.5], ["O", "12d", 0.25, 0, 0.5], ["O", "12e", 0.285, 0, 0]], "relaxed_in": "r²SCAN+U (U = 1 eV on Np)", "starting_structure": "a calculated one from the Alexandria database"}, "ground_state": {"method": "r²SCAN+U", "program": "dft", "energy_above_hull_meV_per_atom": 24, "magnetic_order": "antiferromagnetic"}, "notes_on_the_results": {"notes": ["The highest energy at which Cs 5p holds most of the states is −5.70 eV, and the next band begins 1.50 eV above that.", "The remaining notes are on the crystal's structure and ground state.", "The electrons with a U may settle in several states, and this is the lowest that a search found in this cell.", "The ground state's band edges weren't searched for again with spin–orbit coupling, so its gap with that may be too wide."]}, "run_times": {"this_property": ["r²SCAN+U single point with density of states (40 atoms, 3×3×3 k-mesh, 7×7×7 k-mesh for the density of states, spin-polarised): 89 s on 16 vCPUs (Intel Xeon)."]}}